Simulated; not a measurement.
{"formula": "CuZn2InSe4", "space_group": "I-42m", "property": "vacancy", "of": {"defect": "Se vacancy", "charge": 0}, "method": {"name": "r²SCAN supercell, relaxed in a fixed cell", "program": "dft", "known_error": "In 25 pure metals the vacancy's energy was 0.3 eV from the measured one on average and up to 1.1 eV off, and five vacancies other than O's in compounds with a gap were 0.2 to 1.1 eV too low; no alloy or metallic compound was checked, and of magnetic compounds only two oxides, whose O vacancies were 0.3 and 0.9 eV too high."}, "notes": ["It is in a supercell of 64 atoms that repeats every 11.5 Å.", "In the compound the chemical potential of Se is at most its element's, and wherever it is lower, the vacancy costs less by as much.", "Only the neutral defect was calculated, though in a crystal with a gap a charged one may cost less.", "The remaining notes are on the crystal's structure and ground state.", "r²SCAN puts Cu's and Ag's filled d levels too high, so such a compound's gap is typically 0.6 to 1.1 eV too narrow, and can close."], "structure": {"cell": {"a": 5.735, "c": 11.497}, "sites": [["Cu", "2a", 0, 0, 0], ["Zn", "4d", 0, 0.5, 0.25], ["In", "2b", 0, 0, 0.5], ["Se", "8i", 0.2356, 0.2356, 0.1284]], "relaxed_in": "r²SCAN", "starting_structure": "a calculated one from the Materials Project"}, "values": {"formation_energy_with_its_atom_put_in_its_element_eV": 2.91, "the_same_with_no_atom_moved_eV": 3.98, "element_as": "trigonal Se (space group P3_121)", "change_of_net_moment_muB": 0.0}, "ground_state": {"method": "r²SCAN", "program": "dft", "energy_above_hull_meV_per_atom": 5, "magnetic_order": "none"}, "notes_on_the_results": {"notes": ["Relaxing moves the nearest atoms: 1 Cu by 0.52 Å outwards; 2 Zn by between 0.28 Å inwards and 0.56 Å outwards; 1 In by 0.76 Å inwards. The only distance that shortens by 0.4 Å or more, to under 3.6 Å, is In–Zn, from 4.06 to 2.88 Å.", "The crystal's gap in r²SCAN is 0.71 eV, and the vacancy leaves no level deep in it, and no free electrons or holes. Its filled levels lie in the valence band or near it, so any electrons that it frees lie that low, which doesn't rule out a deep donor.", "A learned potential (PET-OMat) gave DFT its first guess. It also pushed the atoms around this vacancy to look for other minima, and the lowest that it reached in that way led DFT to the form that counts. Such a search can miss a still lower one. Also relaxed: the same site from its first guess, 0.06 eV higher (its largest move is In's 0.91 Å and its shortest new contact is In–Zn at 3.60 Å)."]}, "run_times": {"this_property": ["The learned potential PET-OMat, relaxations of a supercell with a vacancy (63 atoms, 1 defect position): 38 s on 16 vCPUs (Intel Xeon).", "r²SCAN relaxation in a fixed cell, 4 runs (9 k-points): from 49 s (63 atoms, 9 steps) to 92 s (64 atoms, 5 steps) on 16 vCPUs (AMD EPYC), summing to 4.1 min.", "r²SCAN single point, 9 runs (63 atoms): from 37 s (9 k-points, spin-polarised) to 5.0 min (32 k-points) on 16 vCPUs, summing to 16 min.", "r²SCAN single point (8 atoms, 72 k-points): 11 s on 4 vCPUs (Intel Xeon).", "Together these used 5.5 vCPU-hours.", "Its runs, timed or not, include those on the perfect crystal, but not any shared ones behind its element's energy."]}}